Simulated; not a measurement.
{"property": "adsorption energy beyond DFT", "adsorbate": "HF", "adsorbate_name": "hydrogen fluoride", "adsorbate_formula": "HF", "surface": "TiN(111), with a full layer of NH in the places of the next N", "series": ["Adsorption of the hydrides of C, N, O and F on TiN(111), with a full layer of NH in the places of the next N, changing the element", "Adsorption of the hydrogen halides on TiN(111), with a full layer of NH in the places of the next N, changing the halogen", "Adsorption of fluorinating gases on TiN(111), with a full layer of NH in the places of the next N, changing the gas", "Adsorption of HF on NHx-ended nitrides, changing the nitride", "Adsorption of HF on TiN(111), changing how the surface is ended"], "definition": "The energy of the slab with one adsorbate, less those of the relaxed clean slab and the free adsorbate, so that a negative one means binding. It has no zero-point, thermal or spin–orbit term.", "slab": "The slab was cut from the bulk crystal, with 7 atomic layers, of which 4 are Ti. The lowest 3 are held at the bulk's places. A held layer of O covers its back. Its cell has 48 Ti, 48 N, 12 H and 12 O, and one adsorbate on one side, which is 1.08 per nm².", "structures": "A value beyond DFT is from single points on r²SCAN+rVV10's lattice and structures, and not at its own minimum. The structure with the adsorbate is the lowest found in which it stays whole, from poses that learned potentials proposed. No atom of it is within bonding distance of the surface. It donates 1 hydrogen bond.", "methods": {"RPA": "Exact exchange and the RPA's correlation on PBEsol's orbitals, with PAW, cutoffs of 570 eV for the orbitals and 200 eV for the response, and the DFT code's own corrections for that cutoff and for the mesh. It takes the whole slab, without spin, in a cell 24 Å high, with a shifted 2×2 mesh, and the free adsorbate in a box. The slab has Fermi–Dirac smearing of 0.1 eV.", "the functionals": "Plane-wave PAW DFT, with a dipole correction and Gaussian smearing of 0.2 eV, extrapolated to none. r²SCAN+rVV10 relaxed the slabs at a cutoff of 570 eV with a shifted 2×2 mesh, and their energies are single points with a shifted 3×3 mesh. rev-vdW-DF2 and vdW-DF2 each relaxed the lowest structure and its references again, with no search of its own (so a looser form may be lower in it) and with the slab scaled to its own lattice, at 510 eV (570 for vdW-DF2). The free adsorbate is in a box, at Γ with 0.01 eV of smearing. The DFT code's cutoffs are the middle of a smooth edge, and its single points have its search for lower electronic states. The slab's runs have no spin."}, "known_errors": {"beyond DFT": "This sort of face and adsorbate is unchecked against measurements. In tests of convergence alone, a finer mesh or a higher response cutoff moved the RPA by 0.01 eV (1%) on average.", "the functionals": "This sort of face wasn't checked against measurements. On others r²SCAN+rVV10 mostly bound small adsorbates too strongly, with mean errors of 23% for atoms, radicals and CO on bare metals, 31% for other molecules there and 41% on bare conducting compounds. Against the RPA on its own structures, on Cu, Ru, Mo and TiN, r²SCAN+rVV10 bound molecules more strongly by 0.42 eV on average (44%, in 38 cases), and atoms and radicals by 0.45 eV (12%, in 17). rev-vdW-DF2 did so by 21% and 13%. In 70 random cases, two searches that were at least as thorough as this one differed by over 0.05 eV in five (by up to 1.2 eV, or about 50%), and in a sixth only one of them found a minimum with the molecule whole. So a lower structure is missed in a few per cent or more. In 25 cases, 1.3 to 2 times the area moved the energy by 0.02 eV on average (1%), and 0.19 at most. On ten metallic faces two more held layers moved CO's and O's energies by 0.06 eV on average (2%), and by 0.13 at most."}, "notes": ["The full, ordered layer is an idealised ending."], "adsorption_energy_eV": {"RPA": -0.33, "r²SCAN+rVV10": -0.5, "rev-vdW-DF2": -0.42, "vdW-DF2": -0.33}, "agreement": "All the methods agree on the sign.", "structure": {"about": "In Å, from the slab's nearest atom, with z along the outward normal.", "cell_ang": [[10.347, 0.0, 0.0], [-5.174, 8.961, 0.0], [0.0, 0.0, 27.0]], "adsorbate": ["F 2.01 0.01 1.38", "H 1.66 0.00 0.49"], "nearest_atoms_of_the_slab": ["H 0.00 0.00 0.00", "N 0.52 0.00 -0.87", "H 3.12 1.49 0.08", "H 3.12 -1.49 0.08", "N 3.10 -1.50 -0.93", "N 3.10 1.51 -0.93", "Ti 1.37 -1.49 -1.98", "Ti 1.37 1.50 -1.98", "H 0.50 2.97 0.10", "H 0.50 -2.97 0.10", "Ti 3.96 0.01 -2.00", "N 0.50 -2.98 -0.92", "N 0.50 2.99 -0.92", "N 2.22 0.00 -3.22", "Ti -1.23 0.01 -2.04", "H 5.65 0.00 0.09"]}, "run_times": ["the RPA on PBEsol's orbitals, in the DFT code, 2 runs (120 to 122 atoms): 162 to 164 s each on one H200.", "the RPA on PBEsol's orbitals, in the DFT code (2 atoms): 12 s on one H100."]}